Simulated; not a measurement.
{"formula": "Ca2MnNbO6", "space_group": "P2_1/c", "property": "surface energy and work function", "of": {"face": "(0 0 1)", "terminations": ["Ca2O2, with 2 O at 1.54 Å beneath it as cut", "2 O, with MnNb at 0.34 Å beneath it as cut"]}, "method": {"name": "r²SCAN on a slab", "program": "dft", "known_error": "In our r²SCAN tests on four faces of Fe and Ni, work functions were 0.25 to 1.0 eV too low, and Fe's mean surface energy matched measurement; other magnets' are untested."}, "notes": ["The slab was started in the crystal's magnetic order, and no other was tried at the face.", "The surface stress is rough: in our test on one face of a metal, it went from 0.8 to 1.9 N/m with the mesh and the thickness.", "The moments are sizes, for each element's outermost atoms, however deep those lie. Each is within a sphere whose radius is about 0.4 of its atom's shortest bond, so a change in that bond at the face changes the value by that alone.", "The cut breaks 19.5 Ca–O (2.34 to 2.66 Å), 3.2 Mn–O (1.89 Å) and 3.2 Nb–O (2.01 Å) bonds per nm², for the two new faces together.", "The slab's two sides differ, so its energy and stress are their means, and any pair of numbers is in the order of the terminations.", "The slab's atoms weren't shaken in DFT, so any distortion that orders the orbitals at the face may have been missed. In our tests with a U on six faces whose ions have a choice of orbitals, shaking lowered two surface energies, by 12 and 23%.", "The slab is bare and stoichiometric. A learned potential (PET-OMat) chose its cut and starting positions, from which r²SCAN relaxed it, with its middle held. A reconstruction may have been missed, and no other thickness was tried.", "The remaining notes are on the crystal's structure and ground state.", "Without a U, r²SCAN can turn an insulating oxide or halide with moments into a metal.", "r²SCAN can give a metal moments that are too large, or that the real one lacks, and can choose the wrong order."], "caution": "Some of these results are doubtful; see the notes after them.", "values": {"mean_surface_energy_J_per_m2": 1.22, "work_function_eV": [2.25, 4.26], "mean_tensile_surface_stress_averaged_over_directions_N_per_m": 2.4, "outer_atoms_move_out_from_slab_middle_A": [{"O": 0.0, "Ca": -0.22}, {"O": -0.06}], "moment_within_spheres_of_topmost_atoms_μB": [{"Mn": 3.17}, {"Mn": 3.36}], "their_moment_within_spheres_in_the_crystal_μB": [{"Mn": 3.21}, {"Mn": 3.21}]}, "structure": {"cell": {"a": 5.472, "b": 5.63, "c": 9.284, "beta": 125.71}, "sites": [["Ca", "4e", 0.2595, 0.0513, 0.7499], ["Mn", "2a", 0, 0, 0], ["Nb", "2d", 0.5, 0, 0.5], ["O", "4e", 0.1559, 0.0265, 0.2424], ["O", "4e", 0.2539, 0.6966, 0.0457], ["O", "4e", 0.3498, 0.2102, 0.0458]], "relaxed_in": "r²SCAN", "starting_structure": "a calculated one from the Alexandria database", "slab": {"atoms": 80, "thickness_A": 15.1, "surface_cell": {"a": 7.85, "b": 7.85, "gamma": 91.6}}}, "ground_state": {"method": "r²SCAN", "program": "dft", "energy_above_hull_meV_per_atom": 9, "magnetic_order": "antiferromagnetic"}, "notes_on_the_results": {"notes": ["In r²SCAN+U (U = 1.7 eV on Mn) the crystal has a gap of 0.38 eV. Here it's relaxed and cut without the U, which our slabs keep only for closed shells, or for magnets with a clear gap. The slab's d or f electrons may still have settled in other orbitals than the crystal's, which isn't checked directly."]}, "run_times": {"this_property": ["The learned potential PET-OMat, first guess at the structure, which DFT may not use (40 atoms): 10 s on 4 vCPUs (AMD EPYC).", "The learned potential PET-OMat, screening and relaxations of candidate slabs, 4 runs: from 94 s (at most 96 atoms, 1 face) to 15 min (at most 166 atoms, 8 faces) on 16 vCPUs (Intel Xeon), summing to 24 min.", "r²SCAN relaxation in a fixed cell, 3 runs (80 atoms, spin-polarised, cell with vacuum): from 5.1 min (20 k-points, 7 steps) to 7.0 min (20 k-points, 6 steps) on 16 vCPUs (AMD EPYC), summing to 19 min.", "r²SCAN single point, 6 runs (spin-polarised): from 3.3 min (40 atoms, 441 k-points) to 5.5 min (80 atoms, 40 k-points, cell with vacuum) on 16 vCPUs (AMD EPYC), summing to 27 min.", "r²SCAN single point with band energies, 2 runs (80 atoms, 40 k-points, bands at 17 k-points, spin-polarised, cell with vacuum): 6.3 to 8.0 min each on 16 vCPUs (AMD EPYC).", "Together these used 22 vCPU-hours.", "These runs were for 3 cuts of its faces together."]}}